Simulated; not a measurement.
{"formula": "Gd2AgAl3", "space_group": "R-3m", "property": "relaxed structure and formation energy", "method": {"name": "r²SCAN", "program": "dft", "known_error": "On alloys and other crystals with few anions or none in our tests, it missed measured formation enthalpies by 0.05 eV per atom and volumes by 1.5% on average. Its competing phases and elements may have used any of our builds. Put on one zero, their energies agreed within 0.13 meV per atom in nine of ten, but about one magnetic run in fifty ended in another state."}, "notes": ["A learned potential took the relaxation's first steps, and DFT finished it. No distortion of lower symmetry was looked for, except any that an order of spins or orbitals brings, so the crystal may be unstable against one.", "The hull is built from a list of measured and predicted phases of these elements, in the same method. Most of those were relaxed by a learned potential and then loosely by DFT, which in a few left the potential's cell as it was.", "In our tests the cohesive energies of 22 transition metals missed by 0.4 eV per atom on average, and a compound carries its elements' errors in proportion.", "The states at the Fermi level are averaged over about 0.1 eV.", "The formation energy is relative to ferromagnetic hcp Gd, fcc Ag and fcc Al.", "Our list of phases has no other structure of this formula, so none was compared.", "r²SCAN can choose the wrong magnetic order in a metal."], "values": {"formation_energy_eV_per_atom": -0.497, "energy_above_hull_meV_per_atom": 0, "cohesive_energy_eV_per_atom": 4.11, "band_gap_eV": 0.0, "states_at_fermi_level_per_eV_per_atom": 0.49, "unenhanced_sommerfeld_coefficient_mJ_per_K2_per_mol_of_atoms": 1.17, "density_g_per_cm3": 6.78, "volume_Å3_per_atom": 20.54, "magnetic_order": "antiferromagnetic", "kind_of_order_is_decided_in_this_method": true, "net_moment_μB_per_formula_unit": 0.0, "dimensions_of_bonding": 3, "is_polar": false, "nearest_neighbours_Å": {"Ag–Al": 2.77, "Gd–Al": 3.26}, "neighbours": {"Gd": "9 Al (6 at 3.26 and 3 at 3.28 Å), 3 Ag at 3.30 Å and 4 Gd (1 at 3.31 and 3 at 3.46 Å)", "Ag": "6 Al at 2.77 Å and 6 Gd at 3.30 Å [icosahedron]", "Al": "2 Ag at 2.77 Å, 4 Al at 2.81 Å and 6 Gd (4 at 3.26 and 2 at 3.28 Å) [icosahedron]"}, "lowest_mixture_of_other_formulas": [{"formula": "GdAl2", "space_group": "Fd-3m", "share_of_atoms": 0.5, "formation_energy_eV_per_atom": -0.568, "structure_is_from": "the Materials Project"}, {"formula": "GdAgAl", "space_group": "Imm2", "share_of_atoms": 0.5, "formation_energy_eV_per_atom": -0.425, "structure_is_by_analogy": true}], "energy_above_that_mixture_meV_per_atom": 0}, "structure": {"cell": {"a": 5.622, "c": 13.505}, "sites": [["Gd", "6c", 0, 0, 0.3774], ["Ag", "3a", 0, 0, 0], ["Al", "9d", 0.5, 0, 0.5]], "relaxed_in": "r²SCAN", "before_relaxation": {"source": "a guess, made by putting other elements into another crystal's structure, and relaxing or resizing it with learned potentials", "space_group": "R-3m", "cell": {"a": 5.63, "c": 13.573}, "sites": [["Gd", "6c", 0, 0, 0.3763], ["Ag", "3a", 0, 0, 0], ["Al", "9d", 0.5, 0, 0.5]]}}, "notes_on_the_results": {"notes": ["The relaxed crystal is itself among the listed phases, one built by analogy with a form of Eu₂AgAl₃."]}, "run_times": {"relaxation_and_ground_state": ["The learned potential PET-OMat, first guess at the structure, which DFT may not use (6 atoms): 23 s on 4 vCPUs (AMD EPYC).", "r²SCAN single point, 8 runs (6 atoms, spin-polarised): from 10 s (7×7×7 k-mesh, light settings) to 26 s (784 k-points) on 4 vCPUs (Intel Xeon), summing to 2.2 min.", "r²SCAN single point, 7 runs (12 atoms, spin-polarised): from 8 s (242 k-points, light settings) to 22 s (216 k-points, light settings) on 16 vCPUs (Intel Xeon), summing to 1.9 min.", "r²SCAN relaxation, 2 runs (spin-polarised, 5 steps): 11 s (6 atoms, 7×7×7 k-mesh) and 19 s (12 atoms, 196 k-points) on 16 vCPUs (Intel Xeon).", "r²SCAN single point with band energies (12 atoms, 392 k-points, bands at 98 k-points, spin-polarised): 32 s on 16 vCPUs (Intel Xeon).", "Together these used 57 vCPU-minutes."]}}